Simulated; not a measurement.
{"formula": "BaPt2Bi2", "space_group": "P2_1/m", "property": "relaxed structure and formation energy", "method": {"name": "r²SCAN+rVV10", "program": "dft"}, "notes": ["A learned potential took the relaxation's first steps, and DFT finished it. No distortion of lower symmetry was looked for, except any that an order of spins or orbitals brings, so the crystal may be unstable against one.", "The values with spin–orbit coupling rest on a further run, with no atom moved. All the others leave it out. In our tests on four compounds of Pb, formation energies lay 0.12 eV per atom below measured enthalpies on average without the coupling, and 0.03 below with it.", "The hull is built from a list of measured and predicted phases of these elements, in the same method. Most of those were relaxed by a learned potential and then loosely by DFT, which in a few left the potential's cell as it was.", "In our tests the cohesive energies of 22 transition metals missed by 0.4 eV per atom on average, and a compound carries its elements' errors in proportion.", "Without spin–orbit coupling, which lowers free atoms of Tl, Pb, Bi and Po, the cohesive energy is too high.", "The states at the Fermi level are averaged over about 0.1 eV.", "A label such as Pt1 counts that element's sites, in the structure's order.", "The formation energy is relative to bcc Ba, fcc Pt and rhombohedral Bi.", "Our list of phases has no other structure of this formula, so none was compared."], "values": {"formation_energy_eV_per_atom": -0.691, "energy_above_hull_meV_per_atom": 0, "cohesive_energy_eV_per_atom": 4.6, "band_gap_eV": 0.0, "states_at_fermi_level_per_eV_per_atom": 0.5, "unenhanced_sommerfeld_coefficient_mJ_per_K2_per_mol_of_atoms": 1.19, "density_g_per_cm3": 12.09, "volume_Å3_per_atom": 25.97, "magnetic_order": "none", "formation_energy_with_spin_orbit_eV_per_atom": -0.607, "band_gap_with_spin_orbit_eV": 0.0, "states_at_fermi_level_with_spin_orbit_per_eV_per_atom": 0.49, "dimensions_of_bonding": 3, "is_polar": false, "nearest_neighbours_Å": {"Pt–Bi": 2.77, "Ba–Pt": 3.24}, "neighbours": {"Ba": "9 Pt at 3.24 to 4.08 Å and 9 Bi at 3.63 to 3.88 Å", "Pt1": "5 Bi at 2.77 to 2.83 Å and 4 Ba (2 at 3.76 and 2 at 3.77 Å)", "Pt2": "4 Bi (1 at 2.77, 2 at 2.81 and 1 at 2.84 Å), 2 Pt at 3.00 Å and 4 Ba (1 at 3.24, 2 at 3.58 and 1 at 3.98 Å)", "Bi1": "5 Pt (2 at 2.77, 2 at 2.81 and 1 at 2.84 Å) and 5 Ba (2 at 3.63, 2 at 3.84 and 1 at 3.88 Å)", "Bi2": "4 Pt (2 at 2.78, 1 at 2.80 and 1 at 2.83 Å), 4 Bi (2 at 3.48 and 2 at 3.49 Å) and 4 Ba (2 at 3.65, 1 at 3.71 and 1 at 3.76 Å)"}, "lowest_mixture_of_other_formulas": [{"formula": "BaPtBi2", "space_group": "Cmcm", "share_of_atoms": 0.667, "formation_energy_eV_per_atom": -0.758, "structure_is_by_analogy": true}, {"formula": "BaPt5", "space_group": "P6/mmm", "share_of_atoms": 0.2, "formation_energy_eV_per_atom": -0.543, "structure_is_from": "the Materials Project"}, {"formula": "PtBi", "space_group": "P6_3/mmc", "share_of_atoms": 0.133, "formation_energy_eV_per_atom": -0.27, "structure_is_from": "the Materials Project"}], "energy_above_that_mixture_meV_per_atom": -41}, "structure": {"cell": {"a": 4.999, "b": 4.86, "c": 10.697, "beta": 92.09}, "sites": [["Ba", "2e", 0.2358, 0.25, 0.2426], ["Pt", "2e", 0.2555, 0.25, 0.6239], ["Pt", "2e", 0.8236, 0.25, 0.0022], ["Bi", "2e", 0.3057, 0.25, 0.8831], ["Bi", "2e", 0.749, 0.25, 0.5022]], "relaxed_in": "r²SCAN+rVV10", "before_relaxation": {"source": "a calculated one, made by putting other elements into a structure from the Materials Project or the Crystallography Open Database and relaxing it with the learned potential PET-OMat", "space_group": "P2_1/m", "cell": {"a": 5.116, "b": 4.929, "c": 10.801, "beta": 92.54}, "sites": [["Ba", "2e", 0.2332, 0.25, 0.2449], ["Pt", "2e", 0.2616, 0.25, 0.6244], ["Pt", "2e", 0.8265, 0.25, 0.001], ["Bi", "2e", 0.3092, 0.25, 0.8872], ["Bi", "2e", 0.7512, 0.25, 0.502]]}}, "notes_on_the_results": {"notes": ["The relaxed crystal is itself among the listed phases, one built by analogy with a form of BaPd₂Bi₂.", "No lower state came from starting with parallel or opposed spins."], "on_the_method": {"known_error": "On compounds with a large volume per atom in our tests, it missed measured formation enthalpies by 0.06 eV per atom and volumes by 1.7% on average. Its competing phases and elements may have used any of our builds. Put on one zero, their energies agreed within 0.13 meV per atom in nine of ten, but about one magnetic run in fifty ended in another state."}}, "run_times": {"relaxation_and_ground_state": ["The learned potential PET-MAD, first guess at the structure, which DFT may not use (10 atoms): 15 s on 4 vCPUs (Intel Xeon).", "r²SCAN+rVV10 single point, 3 runs (10 atoms): from 13 s (140 k-points, light settings) to 16 s (40 k-points, spin-polarised) on 4 vCPUs (AMD EPYC), summing to 43 s.", "r²SCAN+rVV10 single point, 9 runs: from 8 s (10 atoms, 120 k-points, spin-polarised, light settings) to 16 s (20 atoms, 70 k-points, spin-polarised, light settings) on 16 vCPUs (AMD EPYC), summing to 1.7 min.", "r²SCAN+rVV10 relaxation, 2 runs (10 atoms, 5 steps): 14 s (144 k-points) and 25 s (360 k-points) on 16 vCPUs (AMD EPYC).", "r²SCAN+rVV10 single point with band energies (10 atoms, 168 k-points, bands at 248 k-points): 15 s on 16 vCPUs (AMD EPYC).", "r²SCAN+rVV10 single point with density of states (10 atoms, 72 k-points, 576-point k-mesh for the density of states): 16 s on 16 vCPUs (AMD EPYC).", "r²SCAN+rVV10+SOC single point with density of states (10 atoms, 72 k-points, 576-point k-mesh for the density of states): 46 s on 16 vCPUs (AMD EPYC).", "Together these used 62 vCPU-minutes."]}}